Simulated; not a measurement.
{"series": "the step Si–Si + a free H atom → Si• + H–Si, or a bridge of H, at the O vacancy of amorphous SiO₂ in a stack of orthorhombic Hf₀.₅Zr₀.₅O₂(100) on amorphous SiO₂, by its depth at interface 1, orthorhombic Hf₀.₅Zr₀.₅O₂(100) under amorphous SiO₂", "what_changes": "its depth, and with it the local bonds and strain, which differ from site to site", "about": "These values are gathered from the members' own records, and the series may have further members that aren't given here. A pair of members is compared in the methods that have both. The methods disagree on it if two put it in opposite orders, each by more than any stated margin, and it's otherwise too close to tell if one is within that margin. Signs are counted likewise. A percentage is null where the mean size is within the margin. Agreement between methods doesn't show that they're right.", "quantities": [{"quantity": "the barrier from the start, in eV", "methods_and_checks": ["Plane-wave PAW DFT, with waves that fade out about a cutoff of 510 eV and end at 561, the one k-point (¼, ¼, ¼) and 0.01 eV of Gaussian smearing. A learned potential proposed each route, and r²SCAN and HSE06 each relaxed its ends and its elastic band, unless a member's note says otherwise. The other hybrids are single points on HSE06's path, and the other functionals on r²SCAN's. Each member has its own lowest route, so the partner atoms can differ, as well as what the series changes. A route has a start and an end. Each is this route's own local minimum, with the reactants or the products side by side, and their lowest form can lie well under it. A site alone was relaxed once from the clean stack's structure, with no search for lower forms. Against 10 measured activation energies of H₂'s reaction with dangling bonds and of the H's loss, with zero-point terms, HSE06 was 0.35 eV off on average (16% of their size). That missed our marks, but beat predicting no change between like cases. The others' mean misses were: HISS 0.36 eV (17%), r²SCAN 0.39 eV (18%). At the Si and Ge of a channel, its barriers counted from H₂ in the gas were on average 0.33 eV too low (21%), and its energies to free an H atom 0.48 eV too high (18%). Some of the measured barriers count from H₂ dissolved in the oxide, which could move that first error by 0.1 eV (6%) either way. Those are all in Si, SiGe, SiC or SiO₂, and no other material's, passivant's or step's energy was checked."], "members": [{"member": "at a depth of 1.8 Å (O254, which was bonded to four O)", "note": "In HSE06 and r²SCAN the program warned that an end may lie above its minimum, which would make the barrier from it too low. In HSE06 and r²SCAN an atom over 5 Å away moves by over 0.4 Å between the ends, so the energies may include a change in the stack itself. In HSE06 the path dips at least 0.16 eV under its end on that side of the top, so the barrier from that dip is higher. In r²SCAN the path passes a well of at least 0.22 eV, so it is more than one step, and only one of its tops was climbed. In r²SCAN the path dips at least 0.21 eV under its end on that side of the top, so the barrier from that dip is higher.", "HSE06": 0.06, "HISS": 0.06, "LC-ωPBE": 0.06, "r²SCAN": 0.04, "r²SCAN+rVV10": 0.03, "RPBE": 0.09}, {"member": "at a depth of 5.0 Å (O149, which was bonded to four O)", "note": "In HSE06 and r²SCAN an atom over 5 Å away moves by over 0.4 Å between the ends, so the energies may include a change in the stack itself. In r²SCAN the start lies under 0.03 eV below the top, and so is hardly a minimum.", "HSE06": 0.05, "HISS": 0.05, "LC-ωPBE": 0.05, "r²SCAN": 0.0, "r²SCAN+rVV10": 0.0, "RPBE": 0.02}], "agreement": {"margin": 0.05, "all methods": {"on_each_member's_sign": {"agree": 0, "disagree": 0, "too_close_to_tell": 2}, "on_each_pair's_order": {"agree": 0, "disagree": 0, "too_close_to_tell": 1}}, "HISS against HSE06": {"on_each_member's_sign": {"agree": 1, "disagree": 0, "too_close_to_tell": 1}, "on_each_pair's_order": {"agree": 0, "disagree": 0, "too_close_to_tell": 1}, "mean_difference": 0.0, "mean_absolute_difference_as_percent_of_the_mean_size": 0.0, "mean_absolute_difference_in_changes_between_members_as_percent_of_their_mean_size": null}, "LC-ωPBE against HSE06": {"on_each_member's_sign": {"agree": 1, "disagree": 0, "too_close_to_tell": 1}, "on_each_pair's_order": {"agree": 0, "disagree": 0, "too_close_to_tell": 1}, "mean_difference": 0.0, "mean_absolute_difference_as_percent_of_the_mean_size": 0.0, "mean_absolute_difference_in_changes_between_members_as_percent_of_their_mean_size": null}, "r²SCAN against HSE06": {"on_each_member's_sign": {"agree": 0, "disagree": 0, "too_close_to_tell": 2}, "on_each_pair's_order": {"agree": 0, "disagree": 0, "too_close_to_tell": 1}, "mean_difference": -0.035, "mean_absolute_difference_as_percent_of_the_mean_size": 63.6, "mean_absolute_difference_in_changes_between_members_as_percent_of_their_mean_size": null}, "r²SCAN+rVV10 against HSE06": {"on_each_member's_sign": {"agree": 0, "disagree": 0, "too_close_to_tell": 2}, "on_each_pair's_order": {"agree": 0, "disagree": 0, "too_close_to_tell": 1}, "mean_difference": -0.04, "mean_absolute_difference_as_percent_of_the_mean_size": 72.7, "mean_absolute_difference_in_changes_between_members_as_percent_of_their_mean_size": null}, "RPBE against HSE06": {"on_each_member's_sign": {"agree": 1, "disagree": 0, "too_close_to_tell": 1}, "on_each_pair's_order": {"agree": 0, "disagree": 0, "too_close_to_tell": 1}, "mean_difference": 0.0, "mean_absolute_difference_as_percent_of_the_mean_size": 54.5, "mean_absolute_difference_in_changes_between_members_as_percent_of_their_mean_size": null}}}, {"quantity": "the reverse barrier, in eV", "methods_and_checks": ["Plane-wave PAW DFT, with waves that fade out about a cutoff of 510 eV and end at 561, the one k-point (¼, ¼, ¼) and 0.01 eV of Gaussian smearing. A learned potential proposed each route, and r²SCAN and HSE06 each relaxed its ends and its elastic band, unless a member's note says otherwise. The other hybrids are single points on HSE06's path, and the other functionals on r²SCAN's. Each member has its own lowest route, so the partner atoms can differ, as well as what the series changes. A route has a start and an end. Each is this route's own local minimum, with the reactants or the products side by side, and their lowest form can lie well under it. A site alone was relaxed once from the clean stack's structure, with no search for lower forms. Against 10 measured activation energies of H₂'s reaction with dangling bonds and of the H's loss, with zero-point terms, HSE06 was 0.35 eV off on average (16% of their size). That missed our marks, but beat predicting no change between like cases. The others' mean misses were: HISS 0.36 eV (17%), r²SCAN 0.39 eV (18%). At the Si and Ge of a channel, its barriers counted from H₂ in the gas were on average 0.33 eV too low (21%), and its energies to free an H atom 0.48 eV too high (18%). Some of the measured barriers count from H₂ dissolved in the oxide, which could move that first error by 0.1 eV (6%) either way. Those are all in Si, SiGe, SiC or SiO₂, and no other material's, passivant's or step's energy was checked."], "members": [{"member": "at a depth of 1.8 Å (O254, which was bonded to four O)", "note": "In HSE06 and r²SCAN the program warned that an end may lie above its minimum, which would make the barrier from it too low. In HSE06 and r²SCAN an atom over 5 Å away moves by over 0.4 Å between the ends, so the energies may include a change in the stack itself. In HSE06 the path dips at least 0.16 eV under its end on that side of the top, so the barrier from that dip is higher. In r²SCAN the path passes a well of at least 0.22 eV, so it is more than one step, and only one of its tops was climbed. In r²SCAN the path dips at least 0.21 eV under its end on that side of the top, so the barrier from that dip is higher.", "HSE06": 0.49, "HISS": 0.51, "LC-ωPBE": 0.41, "r²SCAN": 0.48, "r²SCAN+rVV10": 0.45, "RPBE": 0.19}, {"member": "at a depth of 5.0 Å (O149, which was bonded to four O)", "note": "In HSE06 and r²SCAN an atom over 5 Å away moves by over 0.4 Å between the ends, so the energies may include a change in the stack itself. In r²SCAN the start lies under 0.03 eV below the top, and so is hardly a minimum.", "HSE06": 1.41, "HISS": 1.41, "LC-ωPBE": 1.41, "r²SCAN": 1.54, "r²SCAN+rVV10": 1.53, "RPBE": 1.52}], "agreement": {"margin": 0.05, "all methods": {"on_each_member's_sign": {"agree": 2, "disagree": 0}, "on_each_pair's_order": {"agree": 1, "disagree": 0}}, "HISS against HSE06": {"on_each_member's_sign": {"agree": 2, "disagree": 0}, "on_each_pair's_order": {"agree": 1, "disagree": 0}, "mean_difference": 0.01, "mean_absolute_difference_as_percent_of_the_mean_size": 1.1, "mean_absolute_difference_in_changes_between_members_as_percent_of_their_mean_size": 2.2}, "LC-ωPBE against HSE06": {"on_each_member's_sign": {"agree": 2, "disagree": 0}, "on_each_pair's_order": {"agree": 1, "disagree": 0}, "mean_difference": -0.04, "mean_absolute_difference_as_percent_of_the_mean_size": 4.2, "mean_absolute_difference_in_changes_between_members_as_percent_of_their_mean_size": 8.7}, "r²SCAN against HSE06": {"on_each_member's_sign": {"agree": 2, "disagree": 0}, "on_each_pair's_order": {"agree": 1, "disagree": 0}, "mean_difference": 0.06, "mean_absolute_difference_as_percent_of_the_mean_size": 7.4, "mean_absolute_difference_in_changes_between_members_as_percent_of_their_mean_size": 15.2}, "r²SCAN+rVV10 against HSE06": {"on_each_member's_sign": {"agree": 2, "disagree": 0}, "on_each_pair's_order": {"agree": 1, "disagree": 0}, "mean_difference": 0.04, "mean_absolute_difference_as_percent_of_the_mean_size": 8.4, "mean_absolute_difference_in_changes_between_members_as_percent_of_their_mean_size": 17.4}, "RPBE against HSE06": {"on_each_member's_sign": {"agree": 2, "disagree": 0}, "on_each_pair's_order": {"agree": 1, "disagree": 0}, "mean_difference": -0.095, "mean_absolute_difference_as_percent_of_the_mean_size": 21.6, "mean_absolute_difference_in_changes_between_members_as_percent_of_their_mean_size": 44.6}}}, {"quantity": "the reaction energy, in eV", "methods_and_checks": ["Plane-wave PAW DFT, with waves that fade out about a cutoff of 510 eV and end at 561, the one k-point (¼, ¼, ¼) and 0.01 eV of Gaussian smearing. A learned potential proposed each route, and r²SCAN and HSE06 each relaxed its ends and its elastic band, unless a member's note says otherwise. The other hybrids are single points on HSE06's path, and the other functionals on r²SCAN's. Each member has its own lowest route, so the partner atoms can differ, as well as what the series changes. A route has a start and an end. Each is this route's own local minimum, with the reactants or the products side by side, and their lowest form can lie well under it. A site alone was relaxed once from the clean stack's structure, with no search for lower forms. Against 10 measured activation energies of H₂'s reaction with dangling bonds and of the H's loss, with zero-point terms, HSE06 was 0.35 eV off on average (16% of their size). That missed our marks, but beat predicting no change between like cases. The others' mean misses were: HISS 0.36 eV (17%), r²SCAN 0.39 eV (18%). At the Si and Ge of a channel, its barriers counted from H₂ in the gas were on average 0.33 eV too low (21%), and its energies to free an H atom 0.48 eV too high (18%). Some of the measured barriers count from H₂ dissolved in the oxide, which could move that first error by 0.1 eV (6%) either way. Those are all in Si, SiGe, SiC or SiO₂, and no other material's, passivant's or step's energy was checked."], "members": [{"member": "at a depth of 1.8 Å (O254, which was bonded to four O)", "note": "In HSE06 and r²SCAN the program warned that an end may lie above its minimum, which would make the barrier from it too low. In HSE06 and r²SCAN an atom over 5 Å away moves by over 0.4 Å between the ends, so the energies may include a change in the stack itself. In HSE06 the path dips at least 0.16 eV under its end on that side of the top, so the barrier from that dip is higher. In r²SCAN the path passes a well of at least 0.22 eV, so it is more than one step, and only one of its tops was climbed. In r²SCAN the path dips at least 0.21 eV under its end on that side of the top, so the barrier from that dip is higher.", "HSE06": -0.43, "HISS": -0.45, "LC-ωPBE": -0.35, "r²SCAN": -0.44, "r²SCAN+rVV10": -0.41, "RPBE": -0.1}, {"member": "at a depth of 5.0 Å (O149, which was bonded to four O)", "note": "In HSE06 and r²SCAN an atom over 5 Å away moves by over 0.4 Å between the ends, so the energies may include a change in the stack itself. In r²SCAN the start lies under 0.03 eV below the top, and so is hardly a minimum.", "HSE06": -1.36, "HISS": -1.36, "LC-ωPBE": -1.35, "r²SCAN": -1.53, "r²SCAN+rVV10": -1.53, "RPBE": -1.49}], "agreement": {"margin": 0.05, "all methods": {"on_each_member's_sign": {"agree": 2, "disagree": 0}, "on_each_pair's_order": {"agree": 1, "disagree": 0}}, "HISS against HSE06": {"on_each_member's_sign": {"agree": 2, "disagree": 0}, "on_each_pair's_order": {"agree": 1, "disagree": 0}, "mean_difference": -0.01, "mean_absolute_difference_as_percent_of_the_mean_size": 1.1, "mean_absolute_difference_in_changes_between_members_as_percent_of_their_mean_size": 2.2}, "LC-ωPBE against HSE06": {"on_each_member's_sign": {"agree": 2, "disagree": 0}, "on_each_pair's_order": {"agree": 1, "disagree": 0}, "mean_difference": 0.045, "mean_absolute_difference_as_percent_of_the_mean_size": 5.0, "mean_absolute_difference_in_changes_between_members_as_percent_of_their_mean_size": 7.5}, "r²SCAN against HSE06": {"on_each_member's_sign": {"agree": 2, "disagree": 0}, "on_each_pair's_order": {"agree": 1, "disagree": 0}, "mean_difference": -0.09, "mean_absolute_difference_as_percent_of_the_mean_size": 10.1, "mean_absolute_difference_in_changes_between_members_as_percent_of_their_mean_size": 17.2}, "r²SCAN+rVV10 against HSE06": {"on_each_member's_sign": {"agree": 2, "disagree": 0}, "on_each_pair's_order": {"agree": 1, "disagree": 0}, "mean_difference": -0.075, "mean_absolute_difference_as_percent_of_the_mean_size": 10.6, "mean_absolute_difference_in_changes_between_members_as_percent_of_their_mean_size": 20.4}, "RPBE against HSE06": {"on_each_member's_sign": {"agree": 2, "disagree": 0}, "on_each_pair's_order": {"agree": 1, "disagree": 0}, "mean_difference": 0.1, "mean_absolute_difference_as_percent_of_the_mean_size": 25.7, "mean_absolute_difference_in_changes_between_members_as_percent_of_their_mean_size": 49.5}}}, {"quantity": "the top's height over the separated reactants, with the site neutral, any molecule in the gas and any carrier at the band edge of orthorhombic Hf₀.₅Zr₀.₅O₂, in eV", "methods_and_checks": ["Plane-wave PAW DFT, with waves that fade out about a cutoff of 510 eV and end at 561, the one k-point (¼, ¼, ¼) and 0.01 eV of Gaussian smearing. A learned potential proposed each route, and r²SCAN and HSE06 each relaxed its ends and its elastic band, unless a member's note says otherwise. The other hybrids are single points on HSE06's path, and the other functionals on r²SCAN's. Each member has its own lowest route, so the partner atoms can differ, as well as what the series changes. A route has a start and an end. Each is this route's own local minimum, with the reactants or the products side by side, and their lowest form can lie well under it. A site alone was relaxed once from the clean stack's structure, with no search for lower forms. Against 10 measured activation energies of H₂'s reaction with dangling bonds and of the H's loss, with zero-point terms, HSE06 was 0.35 eV off on average (16% of their size). That missed our marks, but beat predicting no change between like cases. The others' mean misses were: HISS 0.36 eV (17%), r²SCAN 0.39 eV (18%). At the Si and Ge of a channel, its barriers counted from H₂ in the gas were on average 0.33 eV too low (21%), and its energies to free an H atom 0.48 eV too high (18%). Some of the measured barriers count from H₂ dissolved in the oxide, which could move that first error by 0.1 eV (6%) either way. Those are all in Si, SiGe, SiC or SiO₂, and no other material's, passivant's or step's energy was checked."], "members": [{"member": "at a depth of 1.8 Å (O254, which was bonded to four O)", "note": "In HSE06 and r²SCAN the program warned that an end may lie above its minimum, which would make the barrier from it too low. In HSE06 and r²SCAN an atom over 5 Å away moves by over 0.4 Å between the ends, so the energies may include a change in the stack itself. In HSE06 the path dips at least 0.16 eV under its end on that side of the top, so the barrier from that dip is higher. In r²SCAN the path passes a well of at least 0.22 eV, so it is more than one step, and only one of its tops was climbed. In r²SCAN the path dips at least 0.21 eV under its end on that side of the top, so the barrier from that dip is higher.", "HSE06": 0.14, "HISS": 0.13, "LC-ωPBE": 0.15, "r²SCAN": -0.01, "r²SCAN+rVV10": -0.1, "RPBE": 0.28}, {"member": "at a depth of 5.0 Å (O149, which was bonded to four O)", "note": "In HSE06 and r²SCAN an atom over 5 Å away moves by over 0.4 Å between the ends, so the energies may include a change in the stack itself. In r²SCAN the start lies under 0.03 eV below the top, and so is hardly a minimum.", "HSE06": 0.08, "HISS": 0.08, "LC-ωPBE": 0.1, "r²SCAN": -0.07, "r²SCAN+rVV10": -0.14, "RPBE": 0.16}], "agreement": {"margin": 0.05, "all methods": {"on_each_member's_sign": {"agree": 0, "disagree": 2}, "on_each_pair's_order": {"agree": 0, "disagree": 0, "too_close_to_tell": 1}}, "HISS against HSE06": {"on_each_member's_sign": {"agree": 2, "disagree": 0}, "on_each_pair's_order": {"agree": 0, "disagree": 0, "too_close_to_tell": 1}, "mean_difference": -0.005, "mean_absolute_difference_as_percent_of_the_mean_size": 4.5, "mean_absolute_difference_in_changes_between_members_as_percent_of_their_mean_size": 16.7}, "LC-ωPBE against HSE06": {"on_each_member's_sign": {"agree": 2, "disagree": 0}, "on_each_pair's_order": {"agree": 0, "disagree": 0, "too_close_to_tell": 1}, "mean_difference": 0.015, "mean_absolute_difference_as_percent_of_the_mean_size": 13.6, "mean_absolute_difference_in_changes_between_members_as_percent_of_their_mean_size": 16.7}, "r²SCAN against HSE06": {"on_each_member's_sign": {"agree": 0, "disagree": 1, "too_close_to_tell": 1}, "on_each_pair's_order": {"agree": 1, "disagree": 0}, "mean_difference": -0.15, "mean_absolute_difference_as_percent_of_the_mean_size": 136.4, "mean_absolute_difference_in_changes_between_members_as_percent_of_their_mean_size": 0.0}, "r²SCAN+rVV10 against HSE06": {"on_each_member's_sign": {"agree": 0, "disagree": 2}, "on_each_pair's_order": {"agree": 0, "disagree": 0, "too_close_to_tell": 1}, "mean_difference": -0.23, "mean_absolute_difference_as_percent_of_the_mean_size": 209.1, "mean_absolute_difference_in_changes_between_members_as_percent_of_their_mean_size": 33.3}, "RPBE against HSE06": {"on_each_member's_sign": {"agree": 2, "disagree": 0}, "on_each_pair's_order": {"agree": 1, "disagree": 0}, "mean_difference": 0.11, "mean_absolute_difference_as_percent_of_the_mean_size": 100.0, "mean_absolute_difference_in_changes_between_members_as_percent_of_their_mean_size": 100.0}}}]}